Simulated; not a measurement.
{"formula": "LaTa2N4", "space_group": "Cmcm", "property": "electric field gradients and quadrupole couplings", "method": {"name": "r²SCAN", "program": "dft", "known_error": "In our tests on 74 crystals, 83 quadrupole couplings of various elements lay typically 10% from the measured ones, and within 25% four times in five, though small ones can be far off."}, "notes": ["The gradients are for atoms at rest. Vzz is the tensor's principal value of largest size. A coupling is the size of eQVzz/h, for the isotope's tabulated quadrupole moment Q (Stone, IAEA, INDC(NDS)-0833, 2021). A site's number counts its element's sites in the structure's order.", "Spin–orbit coupling is left out, which can move the gradients at and beside Ta. In our tests it moved some heavy elements' by next to nothing, and Bi's in Bi₂Se₃ by over half."], "caution": "Some of these results are doubtful; see the notes after them.", "structure": {"cell": {"a": 3.192, "b": 10.326, "c": 10.561}, "sites": [["La", "4c", 0, 0.1163, 0.25], ["Ta", "8f", 0, 0.3707, 0.0651], ["N", "4a", 0, 0, 0], ["N", "4c", 0, 0.4264, 0.25], ["N", "8f", 0, 0.2632, 0.6053]], "relaxed_in": "r²SCAN", "starting_structure": "a calculated one from the Alexandria database"}, "values": {"sites": {"La": {"Vzz_1e21_V_per_m2": -8.44, "asymmetry": 0.41, "isotope": "139La", "quadrupole_coupling_size_MHz": 42.1, "highest_NQR_line_MHz": 8.85}, "Ta": {"Vzz_1e21_V_per_m2": -21.8, "asymmetry": 0.02, "isotope": "181Ta", "quadrupole_coupling_size_MHz": 1668, "highest_NQR_line_MHz": 357}, "N1": {"Vzz_1e21_V_per_m2": -1.28, "asymmetry": 0.32, "Vzz_axis": "at 47° to its shortest bond (to Ta)", "isotope": "14N", "quadrupole_coupling_size_MHz": 0.631, "highest_NQR_line_MHz": 0.523}, "N2": {"Vzz_1e21_V_per_m2": -2.17, "asymmetry": 0.9, "Vzz_axis": "along c", "isotope": "14N", "quadrupole_coupling_size_MHz": 1.07, "highest_NQR_line_MHz": 1.05}, "N3": {"Vzz_1e21_V_per_m2": -1.69, "asymmetry": 0.22, "Vzz_axis": "towards a neighbouring Ta", "isotope": "14N", "quadrupole_coupling_size_MHz": 0.834, "highest_NQR_line_MHz": 0.671}}}, "ground_state": {"method": "r²SCAN", "program": "dft", "energy_above_hull_meV_per_atom": 4, "magnetic_order": "none"}, "notes_on_the_results": {"notes": ["By Löwdin's projections, N1's p orbital along the axis of Vzz holds 1.44 electrons, and the two across it 1.40 each on average; N2's p orbital along the axis of Vzz holds 1.46 electrons, and the two across it 1.35 each on average; N3's p orbital along the axis of Vzz holds 1.44 electrons, and the two across it 1.39 each on average. These counts move charge from anions to cations, so they compare only between sites with like neighbours, and to about 0.03 electron. In our tests an imbalance of under 0.2 electron followed the gradient poorly.", "At La and Ta, a coarser mesh of k-points may change the gradient by up to a quarter, or by 0.04 × 10²¹ V/m² where it is small.", "Where the asymmetry is near 1, Vzz's sign and axis say little."]}, "run_times": {"this_property": ["r²SCAN single point with electric field gradients, 2 runs (14 atoms): 11 s (576 k-points) and 19 s (1,176 k-points) on 16 vCPUs (AMD EPYC).", "r²SCAN single point (14 atoms, 576 k-points): 12 s on 16 vCPUs (AMD EPYC).", "Together these used 11 vCPU-minutes."]}}